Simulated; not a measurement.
{"material": "amorphous Si₈₉B₁₁ at 2.267 g/cm³", "nominal_atomic_percent": {"B": 11.0, "Si": 89.0}, "how_its_cells_were_made": "Learned potentials (NEPs) cooled 6 melts of about 100 atoms (starting temperature 2300 to 2800 K) at 4.9 to 370 K/ps, at the stated density. Of several coolings of each, the amorphous one of lowest energy was annealed by the learned potential PET-MAD. The amorphous ones were 5 from NEP89 and 1 from the NEP fitted to PBEsol. VASP, in r²SCAN+rVV10 without spin, then relaxed each glass's atoms at 0 K. Springs hindered gas molecules from forming while it was hot. The density is an input. So fast a quench leaves far more dangling bonds than a real film has, and the composition may really crystallise or unmix.", "cell": "Number 2 of 6. One cell's values scatter about the glass's.", "atoms_in_the_cell": {"B": 10, "Si": 88}, "structure": {"method": "A learned potential's quench, last relaxed in r²SCAN+rVV10 by our DFT code.", "cubic_cell_side_angstrom": 12.363, "positions_angstrom": {"B": [[7.25, 3.68, 5.05], [0.57, 7.63, 7.21], [10.76, 7.4, 4.94], [4.2, 4.98, 5.97], [11.84, 7.58, 6.04], [8.01, 7.64, 2.96], [8.9, 7.46, 9.03], [5.76, 2.86, 12.14], [2.22, 7.8, 7.27], [7.53, 6.17, 2.37]], "Si": [[3.1, 0.25, 8.94], [0.56, 3.03, 9.79], [8.06, 2.35, 6.22], [1.7, 4.92, 8.99], [2.67, 6.55, 12.18], [5.28, 3.51, 1.65], [3.11, 7.97, 5.39], [6.34, 0.93, 12.28], [1.91, 8.57, 11.08], [10.41, 5.94, 12.11], [4.36, 3.09, 10.68], [0.32, 3.16, 0.87], [5.48, 8.47, 6.59], [5.48, 6.14, 6.84], [1.96, 1.58, 0.56], [9.1, 0.37, 5.95], [12.05, 9.14, 10.28], [1.64, 11.63, 3.46], [8.5, 10.57, 10.35], [5.4, 3.42, 5.92], [1.76, 9.17, 3.67], [2.61, 4.25, 6.94], [4.39, 1.33, 5.59], [1.28, 5.27, 1.34], [2.32, 4.46, 3.27], [3.65, 0.49, 3.53], [11.24, 11.48, 1.04], [10.63, 4.48, 3.3], [6.98, 2.74, 3.1], [10.37, 0.43, 7.96], [12.2, 6.27, 8.56], [5.33, 11.62, 8.91], [8.94, 9.33, 8.23], [12.28, 0.63, 4.28], [4.56, 7.34, 0.97], [3.96, 5.87, 4.23], [2.85, 10.3, 0.09], [0.22, 9.49, 7.99], [3.06, 8.53, 8.99], [5.41, 11.9, 6.56], [5.17, 11.24, 0.22], [6.57, 7.61, 12.0], [7.62, 5.61, 5.92], [8.27, 9.46, 2.14], [10.81, 4.64, 7.46], [7.72, 0.75, 2.0], [7.12, 11.19, 3.21], [11.44, 2.33, 2.72], [11.66, 2.43, 7.86], [9.5, 2.26, 11.73], [7.69, 9.15, 6.23], [10.49, 10.07, 2.78], [10.78, 10.9, 11.2], [2.27, 10.58, 8.04], [7.59, 4.24, 9.44], [9.82, 0.43, 10.21], [8.71, 7.5, 4.86], [1.26, 11.79, 1.12], [11.37, 5.38, 5.31], [8.32, 4.56, 3.19], [8.79, 5.66, 8.0], [5.57, 5.68, 9.15], [2.72, 1.81, 7.11], [10.78, 10.61, 7.13], [7.35, 11.3, 5.51], [10.66, 11.39, 4.82], [3.3, 2.47, 2.31], [2.41, 1.73, 10.64], [5.31, 9.18, 8.88], [5.42, 3.2, 8.46], [9.96, 1.1, 1.37], [0.66, 2.01, 6.0], [1.03, 4.19, 5.21], [5.51, 5.79, 2.42], [3.54, 5.28, 10.39], [8.07, 5.84, 0.39], [6.93, 7.57, 9.7], [4.91, 11.09, 2.55], [10.65, 7.23, 10.13], [11.79, 8.14, 3.32], [7.17, 0.31, 10.09], [7.21, 9.85, 12.33], [3.55, 9.2, 2.06], [7.48, 2.09, 8.5], [7.55, 3.72, 11.73], [11.3, 3.72, 11.45], [3.78, 10.2, 6.27], [11.57, 6.22, 1.84]]}}, "density": {"method": "It's an input.", "g_per_cm3": 2.27}, "pressure": {"method": "The static pressure at that density, in r²SCAN+rVV10 by our DFT code.", "known_error": "It was within 1.5 GPa of VASP's in 19 films. It depends on the quench, and isn't a prediction of a deposited film's stress.", "gpa": -1.6}, "thermal_conductivity": {"method": "Calculated by the harmonic theory of Allen and Feldman, in r²SCAN+rVV10 without spin, by our plane-wave PAW DFT code. That relaxed the cell's atoms again at its volume, to 0.003 eV/Å, and found its force constants by perturbation theory, at 500 eV and the k-point (¼, ¼, ¼). They were interpolated to 4×4×4 wavevectors. The long-ranged forces of the Born charges are left out in this cell, where the filled and empty levels at that k-point, which may be a defect's, lie within 0.5 eV, and the levels there are smeared by 0.05 eV. A mode's diffusivity sums its couplings to the others by the heat flux, and we gave that sum's delta function a Gaussian's standard deviation of 1.1 meV, which is four spacings of the lower half of the modes. The modes have Bose–Einstein statistics, and the structure is frozen at every temperature. Anharmonicity, the long free paths of sound waves, any electrons' heat and a film's interfaces are left out.", "known_error": "It failed its check, and can read far too low. For 17 films of silicon nitride, silicon and carbon at room temperature, it gave a median 0.7 of the measured value, and 0.4 to 1.0 for eight in ten. It told them apart no better than one constant does. Hydrogenated silicon came out at a third of the measured value, and a bulk diamond-like carbon at under a tenth. Three carbon films read 0.8 to 1.5 at room temperature, and 0.4 to 0.9 at 100 K.", "cautions": ["Some of these results are doubtful; see the notes after them."], "at_300_k_w_per_m_k": 0.78, "along_x_y_and_z_at_300_k_w_per_m_k": [0.804, 0.779, 0.757], "by_temperature_w_per_m_k": {"100 K": 0.463, "150 K": 0.615, "200 K": 0.7, "250 K": 0.749, "300 K": 0.78, "400 K": 0.813, "500 K": 0.83, "600 K": 0.839}, "notes_on_the_results": {"cautions": ["In this cell, halving or doubling the Gaussian changes the value at 300 K by 13%.", "In this cell, halving or doubling the Gaussian changes the value at 100 K by 19%."]}}, "run_times": ["r²SCAN+rVV10 relaxation, perturbation theory and Allen–Feldman sums in our DFT code (98 atoms): 655 s on 16 vCPUs (AMD EPYC)."]}